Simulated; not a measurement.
{"material": "amorphous ZrO₂", "defect": "Ti in place of Zr", "method": "These results are calculated by density functional theory, in the hybrid HSE06 unless a key names another functional. The film is modelled by 6 periodic cells, with no surface, which were chosen from 12 for a low energy and a wide gap. First the learned potential PET-MAD-S 1.6 quenched them from the melt at about 70 K/ps, with springs to keep hot anions from pairing. r²SCAN then aged each by keeping whichever of over 100 local disturbances lowered it, and r²SCAN+rVV10 relaxed it to zero stress. Plain r²SCAN then relaxed its atoms once more. Each site is a random Zr atom of a cell. The film only relaxes about the defect, and isn't melted or annealed with it, so an impurity that was there during growth may be bonded otherwise. Our plane-wave PAW DFT code relaxed each charge at fixed volume and spin, first in r²SCAN (500 eV) from distorted starts and from the neighbouring charges' structures, and then in HSE06 (450 eV) from the best of those, at Γ. Spin–orbit coupling and zero-point motion are left out. Charged cells have Kumagai and Oba's correction, and vertical levels that of Gake et al., both in our own code, with the film's dielectric constants from perturbation theory in r²SCAN, at Γ in one to three of its cells.", "known_error": "In our tests, mostly on vacancies, H and main-group guests in oxides and nitrides, a site's thermodynamic level in HSE06 moved by 0.05 eV in VASP at the same structures (root mean square), by 0.2 in a cell four times as large, and by 0.2 with 60% more starts, which moved a mean of six sites by 0.1. Most hardly moved, and a few by 1 eV or more. Those starts moved HSE06's vertical levels by 0.4 eV, and formation energies in both HSE06 and r²SCAN by 0.2, apart from two sites in Si₃N₄. Where we compared them, HSE06's gaps of such cells lay from about 1.5 eV under measured ones (SiO₂ and AlN) to about 1 over (Nb₂O₅), so whether a level near an edge is in a real film's gap isn't settled.", "check_against_measurements": "In HSE06, eleven vertical levels in amorphous oxides were 0.9 eV from measured absorption, photoemission and detrapping energies (root mean square), which misses our bar of 0.6, though an absorption also has the attraction that these leave out. The error in a change was 1.2 eV, against 2.1 for predicting none. HSE06's thermodynamic levels in two silicate glasses failed against redox potentials in melts: under 80% of pairs were in order, and changes were worse than predicting none. A melt compensates each charge and these cells don't, and the errors follow the defect's charge, by about 1 eV for each unit.", "definitions": "A level is the Fermi level at which two relaxed charges are equal in energy, whatever barrier lies between them. A vertical level keeps the atoms of its first charge, and has no attraction between electron and hole. Each method's edges are its own highest filled and lowest empty levels of the same cell with nothing added. They can be tail states, and they and the film's own traps can lie on the miscoordinated atoms that a fast quench leaves. U is the level at which a charge gains an electron less that at which it loses one. It is given only at sites where every carrier is on or beside the defect, and the spin on the Ti changes in both steps with no bond between anions made or broken, so its mean needn't be the difference of the mean levels. A carrier counts as spread if under about half of it lies in a sphere of 15 atoms' volume. So small a cell can't hold a shallow, hydrogen-like state. A state with no unpaired electron is spin-restricted. Each method has its own state of each charge, which is the lowest that it found, except that one with a spread carrier has to be 0.7 eV lower to count, and one with a carrier trapped elsewhere 0.5 eV. Charges that weren't tried can be lower, as the film itself can trap further carriers. A bond is any contact within 0.45 Å of the covalent radii's sum that no third atom bridges at over 80°. Formation energies have the Fermi level at the method's own valence edge, and exchange atoms with ω-Ti and ω-Zr. They leave out what the glass itself gained, where undoing the defect shows a gain. If the Ti held all the change, its formal valence would be the charge plus 4. An atom's spin or share is that in its Voronoi cell.", "charges_tried": ["+1", "0", "−1", "−2"], "site": "5 of 6", "place_angstrom": [6.74, 1.24, 4.27], "bonds_of_the_Zr_that_was_there_in_r2scan": "O at 1.95, O at 2.09, O at 2.13, O at 2.15, O at 2.27, O at 2.41, O at 2.77 Å", "the_host_cells_atoms_by_number_of_bonds_in_r2scan": {"O": {"2": 2, "3": 42, "4": 27, "5": 1}, "Zr": {"5": 1, "6": 13, "7": 16, "8": 6}}, "structure_before_relaxing_made_from_the_r2scan_host": {"lattice_angstrom": [[11.204, 0.225, 0.148], [0.222, 10.818, -0.21], [0.147, -0.21, 11.094]], "positions_angstrom": {"O1": [10.89, 10.2, 6.5], "O2": [0.36, 4.47, 8.98], "O3": [2.7, 1.7, 4.26], "O4": [1.97, 10.28, 7.81], "O5": [10.08, 2.82, 10.54], "O6": [5.48, 2.83, 4.78], "O7": [5.04, 0.45, 3.21], "O8": [6.17, 8.89, 4.09], "O9": [1.92, 9.09, 10.5], "O10": [4.14, 3.15, 9.76], "O11": [0.84, 1.11, 2.37], "O12": [7.77, 1.85, 2.73], "O13": [2.63, 1.55, 0.39], "O14": [1.19, 3.8, 0.32], "O15": [4.67, 7.08, 9.78], "O16": [3.24, 2.9, 6.46], "O17": [1.28, 7.68, 4.29], "O18": [2.52, 5.21, 7.84], "O19": [7.47, 0.06, 6.06], "O20": [2.7, 5.44, 1.47], "O21": [10.28, 1.81, 4.56], "O22": [6.87, 7.38, 0.7], "O23": [0.3, 4.13, 6.04], "O24": [10.19, 2.56, 7.76], "O25": [10.8, 9.93, 1.43], "O26": [4.38, 7.54, 1.71], "O27": [7.12, 6.85, 3.22], "O28": [11.03, 7.25, 10.78], "O29": [4.79, 0.23, 5.97], "O30": [9.69, 4.94, 4.52], "O31": [9.7, 10.87, 9.05], "O32": [9.7, 5.46, 0.85], "O33": [10.07, 2.91, 2.05], "O34": [9.14, 7.84, 1.9], "O35": [2.51, 10.11, 5.38], "O36": [2.15, 5.13, 4.26], "O37": [9.0, 8.88, 10.55], "O38": [9.23, 0.97, 0.76], "O39": [6.36, 2.26, 7.9], "O40": [8.51, 8.19, 6.68], "O41": [6.8, 10.05, 9.03], "O42": [8.43, 10.26, 3.4], "O43": [9.81, 7.74, 4.38], "O44": [4.18, 0.34, 8.48], "O45": [7.2, 5.64, 5.64], "O46": [0.42, 6.78, 6.59], "O47": [3.89, 7.79, 4.62], "O48": [4.35, 9.53, 10.66], "O49": [1.83, 1.82, 8.64], "O50": [10.95, 10.18, 3.94], "O51": [1.6, 7.66, 1.62], "O52": [2.91, 10.03, 2.82], "O53": [8.48, 4.42, 7.31], "O54": [7.82, 2.66, 5.45], "O55": [4.72, 5.53, 3.45], "O56": [4.66, 5.13, 5.95], "O57": [5.74, 7.42, 6.9], "O58": [7.32, 7.23, 9.29], "O59": [0.99, 1.46, 6.32], "O60": [2.79, 7.69, 7.61], "O61": [0.53, 0.34, 10.2], "O62": [7.14, 1.96, 10.75], "O63": [0.31, 8.46, 8.47], "O64": [6.81, 9.99, 0.74], "O65": [9.6, 6.25, 8.82], "O66": [7.54, 4.67, 2.09], "O67": [2.15, 6.25, 10.26], "O68": [5.98, 4.94, 8.21], "O69": [3.77, 3.03, 2.38], "O70": [11.19, 6.23, 2.79], "O71": [7.97, 4.44, 10.28], "O72": [5.27, 4.54, 0.44], "Zr73": [6.42, 3.89, 6.37], "Zr74": [3.07, 7.94, 0.08], "Zr75": [5.82, 5.89, 1.76], "Zr76": [6.13, 8.51, 10.31], "Zr77": [9.62, 4.12, 9.04], "Zr78": [8.42, 3.24, 0.89], "Zr79": [3.2, 1.03, 2.34], "Zr80": [0.26, 2.06, 0.53], "Zr81": [7.96, 0.06, 10.62], "Zr82": [11.11, 0.8, 8.26], "Zr83": [11.08, 8.49, 2.81], "Zr84": [0.84, 6.49, 8.65], "Zr85": [8.92, 6.85, 10.73], "Zr86": [10.99, 9.47, 10.43], "Zr87": [6.07, 3.49, 9.68], "Zr88": [9.68, 0.8, 2.75], "Zr89": [4.27, 6.28, 7.85], "Zr90": [3.67, 3.69, 4.51], "Zr91": [6.09, 0.3, 7.6], "Zr92": [0.67, 5.75, 0.69], "Zr93": [7.34, 8.83, 2.36], "Zr94": [0.93, 0.61, 4.47], "Zr95": [1.55, 3.49, 7.53], "Zr96": [9.26, 9.5, 5.44], "Zr97": [7.84, 6.55, 7.5], "Zr98": [3.29, 3.73, 0.51], "Zr99": [2.96, 0.88, 6.88], "Zr100": [2.69, -0.08, 9.9], "Zr101": [9.7, 3.31, 5.79], "Zr102": [1.42, 8.63, 6.53], "Zr103": [9.01, 5.92, 2.86], "Zr104": [5.75, 6.85, 4.9], "Zr105": [2.85, 6.77, 3.14], "Zr106": [4.32, 9.78, 4.24], "Zr107": [0.25, 5.83, 4.84], "Ti108": [6.74, 1.24, 4.27]}}, "gap_in_hse06_ev": 5.26, "gap_in_r2scan_ev": 4.09, "levels": [{"charges": "+1/0", "above_valence_edge_in_hse06_ev": 0.76, "below_conduction_edge_in_hse06_ev": 4.5, "above_valence_edge_in_r2scan_ev": 0.07, "notes_on_hse06": ["Here the spin changes on the atoms beside the Ti, and hardly on the Ti itself."]}, {"charges": "0/−1", "above_valence_edge_in_hse06_ev": 3.72, "below_conduction_edge_in_hse06_ev": 1.54, "above_valence_edge_in_r2scan_ev": 3.17}, {"charges": "−1/−2", "above_valence_edge_in_hse06_ev": 4.94, "below_conduction_edge_in_hse06_ev": 0.32, "above_valence_edge_in_r2scan_ev": 4.02}], "vertical_levels": [{"from_charge": "+1", "to_charge": "0", "above_valence_edge_in_hse06_ev": 2.71, "below_conduction_edge_in_hse06_ev": 2.55}, {"from_charge": "0", "to_charge": "−1", "above_valence_edge_in_hse06_ev": 5.1, "below_conduction_edge_in_hse06_ev": 0.16}, {"from_charge": "−1", "to_charge": "0", "above_valence_edge_in_hse06_ev": 2.32, "below_conduction_edge_in_hse06_ev": 2.94}, {"from_charge": "−2", "to_charge": "−1", "above_valence_edge_in_hse06_ev": 3.63, "below_conduction_edge_in_hse06_ev": 1.63}], "u_by_charge_in_hse06_ev": {"−1": 1.23}, "states_in_hse06": [{"charge": "+1", "unpaired_electrons": 1, "carriers": "on or beside the defect", "lowest_of_the_charges_tried_at_fermi_levels": "below 0.76 eV", "formation_energy_in_r2scan_ev": 1.52, "correction_included_in_hse06_ev": -0.04, "bonds_of_the_added_Ti": "O at 1.85, O at 1.86, O at 1.87, O at 2.02, O at 2.11, O at 2.41 Å", "atoms_with_most_spin": [{"atom": "O12", "spin": 0.71, "from_the_added_atom_angstrom": 1.9, "bonds": "Ti at 1.85, Zr at 2.22 Å"}, {"atom": "O54", "spin": 0.25, "from_the_added_atom_angstrom": 2.1, "bonds": "Zr at 2.04, Zr at 2.11, Ti at 2.11 Å"}], "other_minima": [{"uncorrected_energy_over_this_in_hse06_ev": -0.2, "unpaired_electrons": 1, "carriers": "some trapped elsewhere in the film"}, {"uncorrected_energy_over_this_in_hse06_ev": 0.07, "unpaired_electrons": 1}, {"uncorrected_energy_over_this_in_hse06_ev": 0.54, "unpaired_electrons": 1}], "unpaired_electrons_tried_in_either_method": [1], "starts": {"HSE06": 4, "r²SCAN": 9}, "largest_force_ev_per_angstrom": 0.037, "relaxed_positions_of_atoms_that_moved_over_0.15_angstrom": {"O6": [5.44, 2.75, 4.96], "O7": [5.23, 0.53, 3.43], "O11": [1.07, 1.21, 2.44], "O12": [7.71, 1.85, 3.42], "O25": [10.7, 10.12, 1.42], "O31": [9.78, 10.87, 9.3], "O33": [10.04, 2.7, 1.99], "O38": [8.41, 1.07, 1.22], "O42": [8.54, 10.06, 3.42], "O52": [3.19, 10.01, 2.73], "O60": [2.93, 7.79, 7.45], "O62": [7.12, 1.95, 10.56], "O64": [6.7, 9.87, 0.75], "Zr88": [9.58, 0.78, 2.88], "Ti108": [6.46, 1.24, 4.65]}}, {"charge": "0", "unpaired_electrons": 0, "lowest_of_the_charges_tried_at_fermi_levels": "above 0.76 eV and below 3.72 eV", "formation_energy_in_r2scan_ev": 1.58, "bonds_of_the_added_Ti": "O at 1.72, O at 1.92, O at 1.96, O at 2.06, O at 2.08 Å", "unpaired_electrons_tried_in_either_method": [0], "starts": {"HSE06": 1, "r²SCAN": 9}, "largest_force_ev_per_angstrom": 0.023, "relaxed_positions_of_atoms_that_moved_over_0.15_angstrom": {"O3": [2.69, 1.83, 4.09], "O7": [5.22, 0.47, 3.41], "O11": [0.57, 1.07, 2.35], "O12": [7.73, 1.69, 3.1], "O29": [4.71, 0.14, 6.08], "O33": [9.97, 3.05, 2.04], "O38": [9.1, 1.08, 0.88], "O42": [8.62, 10.01, 3.4], "O52": [3.01, 10.2, 2.86], "O69": [3.97, 3.09, 2.36], "Zr79": [3.58, 1.09, 2.39], "Ti108": [6.76, 1.39, 4.48]}}, {"charge": "−1", "unpaired_electrons": 1, "carriers": "on or beside the defect", "lowest_of_the_charges_tried_at_fermi_levels": "above 3.72 eV and below 4.94 eV", "formation_energy_in_r2scan_ev": 4.75, "correction_included_in_hse06_ev": 0.16, "bonds_of_the_added_Ti": "O at 1.79, O at 1.99, O at 2.09, O at 2.16, O at 2.56 Å", "atoms_with_most_spin": [{"atom": "Ti108", "spin": 0.92}], "unpaired_electrons_tried_in_either_method": [1], "starts": {"HSE06": 1, "r²SCAN": 8}, "largest_force_ev_per_angstrom": 0.012, "relaxed_positions_of_atoms_that_moved_over_0.15_angstrom": {"O12": [7.73, 1.91, 2.6], "O19": [7.58, -0.16, 6.38], "O40": [8.63, 8.02, 6.65], "O52": [2.85, 10.14, 2.93], "O60": [2.96, 7.76, 7.46], "Ti108": [6.7, 1.51, 4.02]}}, {"charge": "−2", "unpaired_electrons": 2, "carriers": "on or beside the defect", "lowest_of_the_charges_tried_at_fermi_levels": "above 4.94 eV", "formation_energy_in_r2scan_ev": 8.77, "correction_included_in_hse06_ev": 0.45, "bonds_of_the_added_Ti": "O at 2.10, O at 2.12, O at 2.20, O at 2.26, O at 2.50, O at 2.54 Å", "atoms_with_most_spin": [{"atom": "Ti108", "spin": 1.63}], "other_minima": [{"uncorrected_energy_over_this_in_hse06_ev": 0.56, "unpaired_electrons": 0}], "unpaired_electrons_tried_in_either_method": [0, 2], "starts": {"HSE06": 2, "r²SCAN": 11}, "largest_force_ev_per_angstrom": 0.012, "relaxed_positions_of_atoms_that_moved_over_0.15_angstrom": {"O7": [4.95, 0.35, 3.12], "O12": [7.77, 1.83, 2.58], "O19": [7.54, -0.09, 6.25], "O40": [8.6, 8.06, 6.65], "O52": [2.77, 10.11, 2.93], "O60": [2.98, 7.77, 7.43], "Zr84": [0.68, 6.44, 8.66], "Zr88": [9.54, 0.84, 2.81]}}]}